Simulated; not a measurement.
{"material": "amorphous Zn₅₄Ga₂₃In₂₃ oxide", "nominal_atomic_percent": {"Ga": 10.31, "In": 10.31, "O": 55.16, "Zn": 24.22}, "how_its_cells_were_made": "The learned potential PET-MAD-S 1.6 cooled 6 melts of about 97 atoms (starting temperature 3000 to 3300 K) at 67 to 74 K/ps, with its pressure corrected to DFT's, to 45% of their starting temperature, and then to 300 K in a few ps. VASP, in r²SCAN+rVV10 without spin, then relaxed each glass's atoms and volume at 0 K. Springs kept the hot anions from pairing. So fast a quench leaves more disorder than a real glass has, and the composition may really crystallise or unmix.", "cells": 6, "density": {"method": "The volume that VASP's r²SCAN+rVV10 gave after the learned potential's quench.", "known_error": "It was 4% from the measured density (root mean square) in 45 oxide glasses and dense films.", "g_per_cm3": 5.74}, "thermal_conductivity": {"method": "Calculated by the harmonic theory of Allen and Feldman, in r²SCAN+rVV10 without spin, by our plane-wave PAW DFT code. That relaxed each cell's atoms again at its volume, to 0.003 eV/Å, and found its force constants by perturbation theory, at 500 eV and Γ. They were interpolated to 4×4×4 wavevectors, with the long-ranged forces of the Born charges. A mode's diffusivity sums its couplings to the others by the heat flux, and we gave that sum's delta function a Gaussian's standard deviation of 0.96 to 1 meV, which is four spacings of the lower half of the modes. The modes have Bose–Einstein statistics, and the structure is frozen at every temperature. Anharmonicity, the long free paths of sound waves, any electrons' heat and a film's interfaces are left out.", "known_error": "It usually reads low, and it failed its check on films. For about 55 bulk oxide glasses at room temperature, it gave a median 0.8 of the measured value, and 0.65 to 1.1 for eight in ten. About a quarter of those were measured as diffusivities, which we multiplied by our own heat capacities. For 19 oxide and nitride films the median was 0.8 too, but that range was 0.5 to 1.6, and it predicted the changes between one laboratory's films no better than assuming none. In–Zn and In–Ga–Zn oxides read 0.45 to 0.75, and no oxide of Hf or Zr could be checked. Other temperatures are nearly unchecked, and the cold values can be much lower still, as Si₃N₄'s was at 100 K.", "numerical_tests": "In tests on three to fourteen oxide cells each, other k-points, a higher cutoff or HSE06 moved the value at 300 K by under 2%. Twice the atoms moved Al₂O₃'s by 2%, and SiO₂'s by −1 ± 8%. VASP's force constants, with our own sum, agreed within 3% in two cells.", "cautions": ["Some of these results are doubtful; see the notes after them."], "at_300_k_w_per_m_k": 0.75, "its_standard_error_over_the_cells": 0.02, "by_cell_at_300_k_w_per_m_k": {"1": 0.806, "2": 0.737, "3": 0.677, "4": 0.766, "5": 0.786, "6": 0.727}, "thermal_diffusivity_at_300_k_mm2_per_s": 0.29, "by_temperature_w_per_m_k": {"100 K": 0.447, "150 K": 0.572, "200 K": 0.655, "250 K": 0.711, "300 K": 0.75, "400 K": 0.796, "500 K": 0.821, "600 K": 0.836}, "notes_on_the_results": {"cautions": ["In cells 4 and 5, some interpolated modes away from Γ are imaginary, and are left out."]}}, "minimum_thermal_conductivity": {"method": "Cahill and Pohl's formula, for comparison, with the speeds of sound from Voigt's averages of VASP's r²SCAN+rVV10 elastic constants. For those a learned potential proposed how the ions follow a strain.", "known_error": "For about 75 oxides and nitrides, the value at 300 K was a median 1.0 times the measured one, and 0.7 to 1.6 for eight in ten. Such cells' Young's moduli average about a fifth under the measured ones, so the speeds are probably a tenth low.", "longitudinal_and_transverse_speeds_km_per_s": [4.9, 2.45], "at_300_k_w_per_m_k": 0.9, "at_high_temperature_w_per_m_k": 1.0}, "thermodynamics": {"method": "Our harmonic sums over the same r²SCAN+rVV10 modes of our DFT code, at constant volume.", "known_error": "They weren't checked against measurements. They leave out anharmonicity, expansion, the glass transition and the configurational entropy.", "heat_capacity_j_per_g_k": {"100 K": 0.211, "150 K": 0.299, "200 K": 0.367, "250 K": 0.415, "300 K": 0.451, "400 K": 0.494, "500 K": 0.519, "600 K": 0.533}, "vibrational_entropy_at_300_k_j_per_k_and_mole_of_atoms": 22.6, "zero_point_energy_mev_per_atom": 61.1}, "vibrations": {"method": "Our sums over the same harmonic r²SCAN+rVV10 modes and Allen–Feldman diffusivities of our DFT code, with the cells pooled. A participation ratio is 1 where all atoms share a mode's energy equally.", "known_error": "They weren't checked against measurements. In four cells of various glasses, VASP's wavenumbers agreed within about 5 cm⁻¹ (root mean square). So small a cell describes the lowest band poorly, and overstates a localised mode's participation ratio.", "columns": ["per cent of the modes", "their mean diffusivity in mm²/s", "per cent of the conductivity at 300 K", "their mean participation ratio at Γ", "per cent of the infrared intensity at Γ, by the Born charges of every cell"], "by_wavenumber_per_cm": {"0 to 50": [2.0, 0.797, 7.0, 0.17, 0.2], "50 to 100": [10.2, 0.429, 19.0, 0.3, 1.1], "100 to 150": [13.3, 0.374, 21.1, 0.34, 2.3], "150 to 200": [10.0, 0.349, 14.4, 0.39, 3.6], "200 to 250": [8.6, 0.281, 9.6, 0.39, 4.7], "250 to 300": [7.2, 0.182, 5.0, 0.34, 7.1], "300 to 350": [6.5, 0.165, 3.8, 0.26, 9.3], "350 to 400": [5.8, 0.198, 3.9, 0.23, 14.0], "400 to 450": [5.4, 0.21, 3.6, 0.21, 16.1], "450 to 500": [5.9, 0.216, 3.7, 0.23, 12.7], "500 to 550": [6.1, 0.207, 3.3, 0.22, 9.7], "550 to 600": [5.9, 0.18, 2.5, 0.2, 6.1], "600 to 650": [4.9, 0.141, 1.5, 0.14, 5.5], "650 to 700": [4.4, 0.118, 1.0, 0.11, 4.4], "700 to 750": [2.9, 0.066, 0.3, 0.07, 2.4], "750 to 800": [0.6, 0.015, 0.0, 0.03, 0.6], "800 to 850": [0.1, 0.015, 0.0, 0.02, 0.1], "850 to 900": [0.1, 0.005, 0.0, 0.01, 0.1]}}, "dielectric_response": {"method": "Perturbation theory in r²SCAN+rVV10 by our DFT code, on a shifted 2×2×2 mesh, with the ions' part from the harmonic modes at Γ. One soft mode can dominate that part in a cell, so these are medians over every cell.", "known_error": "These weren't themselves checked against measurements. In 356 oxide cells both constants were a median 2% above those of a method in VASP, whose static constant erred by about 25% against measured oxides. That one was 1.6 to 1.8 times too high for five of nine films with much La or Zr, and only 0.4 to 0.6 of the four highest measured constants, those of Nb₂O₅, SrTa₂O₆, LaLuO₃ and a bismuth borate.", "electronic_dielectric_constant": 4.13, "static_dielectric_constant": 13.1, "mean_born_charges_e": {"Ga": 2.85, "In": 3.17, "O": -2.05, "Zn": 2.1}}, "run_times": ["r²SCAN+rVV10 relaxation, perturbation theory with a field and Allen–Feldman sums in our DFT code, 6 runs (96 to 98 atoms): 586 to 718 s each on 16 vCPUs (AMD EPYC)."]}